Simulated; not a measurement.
{"property": "formation energy and charge levels of a defect in a 2D semiconductor or insulator", "host": "monolayer h-BN (honeycomb)", "formula": "BN", "defect": "an adatom of Li", "symbol": "Li_ad", "series": ["Adatoms on monolayer h-BN, with what is put in changing", "Monolayers with Li as an adatom, with the host changing"], "method": "Plane-wave PAW DFT in our DFT code, on a free-standing monolayer that repeats only in its plane, with no symmetry and no vibrations. r²SCAN+rVV10 made 73 rough relaxations in a cell of 50 sites at one k-point, from different sites, remade bonds, random moves and net spins, and from the lowest neutral shapes among 120 relaxations in the learned potential PET-MAD and in another. r²SCAN+rVV10 relaxed the lowest few at each charge in the main cell of 162 sites at Γ, and HSE06, which has no dispersion here, relaxed the lowest few of those, and each charge's shape at the next. r²SCAN+rVV10 also tried HSE06's lowest. rev-vdW-DF2 relaxed only r²SCAN+rVV10's lowest, or failing that HSE06's. Each of these three functionals has its own lattice, which is held. Forces were brought under 0.025 eV/Å. The charges from −2 to +2 were tried. The screened hybrid is a single point on HSE06's structure. It is r²SCAN with a share of exact exchange that follows the sheet's calculated screening, from 18% at short range to 100% at long range. Spin–orbit coupling is only in the values that name it, which are single points with any moment along the normal. Each listed charge's lowest state in the main cell was tested by our DFT code's search for lower electronic states. A charged cell is corrected to a lone defect by our own form of the dielectric-slab correction (after Komsa and others, Phys. Rev. X 4, 031044), with r²SCAN+rVV10's static polarisabilities and the far atoms' potentials. VASP 6.6.1 repeated r²SCAN+rVV10's structures as single points.", "lab_check_and_known_error": "This kind missed its lab check for levels, sites and ionisation energies, and passed it for the type of doping. The levels were measured by tunnelling in Mo and W dichalcogenides on substrates, while these sheets are free, and are themselves uncertain by 0.1 to 0.35 eV. With spin–orbit shifts added, HSE06's one-electron levels missed 21 measured depths by 0.30 eV on average (14% of the gap, against a mark of 10%), mostly by being shallower, and ordered 87% of clearly different pairs rightly. Its charge transition levels missed 12 by 0.29 eV (15%), the screened hybrid's by 0.27 (14%), and both ordered only 55% rightly. HSE06 had the measured type of doping in 24 of 26 cases, and the site, shape or spin in 10 of 14, some of them measured on thicker crystals, and two hosts' ionisation energies missed by 3% on average. Before doubtful measurements were set aside those were 25 of 29, 10 of 15 and, for three hosts, 6%. No formation energy was checked against a measurement. In r²SCAN+rVV10, and mostly in Mo and W dichalcogenides, a cell about twice as large moved formation energies and levels by 0.02 eV on average (under 1% of the mean energy or gap), though a shallow carrier's can move by 0.2. In that functional VASP repeated 49 formation energies to 0.02 eV on average (0.7% of their mean size), and 99 levels to under 0.01 eV (0.3% of the gap). In 59 cases from across this kind, a search with three times the starts found an HSE06 state that was over 0.1 eV lower (4% of a typical gap) at 10 of 195 charges, by up to 0.85 eV, though at none in a Mo or W dichalcogenide.", "definitions": "A defect counts as named while its guests stay near their sites and no other atom leaves its own by most of a bond. Other defects of the same atoms, such as swaps, weren't searched in full. Charge transition levels are thermodynamic, between the lowest shapes and spins found at each charge, and include the weakly screened energy of charging a sheet in vacuum. Of the band gaps, only the screened hybrid's and G₀W₀'s have that energy too, so a level just beyond another method's edge (a negative depth) can be inside a free sheet's gap. The screened hybrid's depths can be a few tenths of an eV too large, as its gap is mostly wider than G₀W₀'s and lacks spin–orbit coupling. A substrate or a dielectric would narrow the gap, and make donors and acceptors shallower. A carrier spreads over the cell if its mean weight on the outer half of the atoms is over 60% of that on all. A charge that is only such a carrier isn't counted, and a method that doesn't hold a charge has no value for its levels. A defect that is positive at mid-gap acts as a donor, and one that is negative as an acceptor, while a neutral one may still be a deep trap. There two charges are given where a level lies within 0.1 eV, and a neutral defect's spread carrier counts as given up. The screening length is 2π times the in-plane polarisability. One-electron levels are Kohn–Sham eigenvalues above that method's valence band, aligned by the far atoms with no charge correction. They're among the ten bands on either side of the last filled one, less those that spread over the cell. Without spin or spin–orbit coupling each holds two electrons. HSE06's solid reservoirs have r²SCAN+rVV10's cells, which are scaled to its own minimum unless they hold layers, chains or molecules. In a limit that is rich in one of the host's elements, the monolayer sets the other's, and no further compound is considered. A method in which the monolayer is unstable against its elements has no such limits. Heights count from the bent sheet, and nearest atoms are in Å from the defect's middle, with z along the normal. Moments are Hirshfeld's. A small v is a vacancy.", "notes": ["The bottom of this sheet's conduction band is a weakly bound state near the vacuum level, so depths from it are less sure.", "Li_ad(0) is counted, in r²SCAN+rVV10 and the runs that start from it, with another shape. There: One Li lies 2.49 Å from the sheet's middle plane, in line with a site of N along the normal, with 1 N at 2.40 Å.", "At the charge +2, r²SCAN+rVV10 didn't hold a further hole at the defect.", "At the charge -1 an atom drifted away from the sheet in at least one method, so the levels and the stable charges leave it out.", "At the charge -2, r²SCAN+rVV10 didn't hold a further electron at the defect."], "host_values": {"lattice_constants_Å": {"HSE06": [2.495], "r²SCAN+rVV10": [2.499], "rev-vdW-DF2": [2.509]}, "bonds_in_HSE06_Å": {"B–N": [1.44]}, "band_gap_eV": {"HSE06": 5.67, "screened hybrid": 7.72, "r²SCAN+rVV10": 5.21, "rev-vdW-DF2": 4.36, "r²SCAN+rVV10 with spin–orbit coupling": 5.21, "G₀W₀ from r²SCAN, on HSE06's structure": 7.34}, "valence_band_from_the_vacuum_eV": {"HSE06": -6.57, "screened hybrid": -7.85, "r²SCAN+rVV10": -6.04, "rev-vdW-DF2": -5.97, "r²SCAN+rVV10 with spin–orbit coupling": -6.04}, "static_screening_length_in_r²SCAN+rVV10_Å": 8.6, "formation_energy_eV_per_formula_unit": {"HSE06": -2.67, "r²SCAN+rVV10": -2.69, "rev-vdW-DF2": -2.55}}, "formation_energy_when_neutral_eV": {"caution": "Some of these results are doubtful; see the notes after them.", "from bcc Li": {"HSE06": 1.54, "r²SCAN+rVV10": 1.47, "rev-vdW-DF2": 1.39, "r²SCAN+rVV10 in VASP": 1.47}, "notes_on_the_results": {"caution": ["At the charge 0, r²SCAN+rVV10 has another shape or spin than HSE06, and rev-vdW-DF2 starts from that."]}}, "energy_released_as_the_free_neutral_atom_joins_the_sheet_eV": {"HSE06": 0.01, "r²SCAN+rVV10": 0.15, "rev-vdW-DF2": 0.17}, "charge_with_the_Fermi_level_at_mid_gap": {"HSE06": "+1", "screened hybrid": "+1", "r²SCAN+rVV10": "+1 or 0", "rev-vdW-DF2": "+1"}, "charges_stable_within_the_gap": {"HSE06": [1, 0], "screened hybrid": [1, 0]}, "charge_transition_levels": [{"transition": "(+1/0)", "caution": "Some of these results are doubtful; see the notes after them.", "from_the_vacuum_eV": {"HSE06": -3.41, "screened hybrid": -3.4, "r²SCAN+rVV10": -3.4, "rev-vdW-DF2": -3.65, "r²SCAN+rVV10 with spin–orbit coupling": -3.4, "r²SCAN+rVV10 in VASP": -3.41}, "above_the_valence_band_eV": {"HSE06": 3.16, "screened hybrid": 4.44, "r²SCAN+rVV10": 2.64, "rev-vdW-DF2": 2.32, "r²SCAN+rVV10 with spin–orbit coupling": 2.64}, "below_the_conduction_band_eV": {"HSE06": 2.51, "screened hybrid": 3.28, "r²SCAN+rVV10": 2.57, "rev-vdW-DF2": 2.04, "r²SCAN+rVV10 with spin–orbit coupling": 2.57}, "notes_on_the_results": {"caution": ["At the charge 0, r²SCAN+rVV10 has another shape or spin than HSE06, and rev-vdW-DF2 starts from that."]}}], "agreement_of_the_methods": "HSE06, r²SCAN+rVV10 and rev-vdW-DF2 agree on the sign of the formation energy from the elements, and span 0.15 eV, or 10% of the largest. HSE06, screened hybrid, r²SCAN+rVV10 and rev-vdW-DF2 agree on its charge at mid-gap, though a level lies close to there. From the vacuum, the 4 functionals' (+1/0) levels span 0.25 eV, or 4% of HSE06's gap.", "states": [{"charge": 1, "method": "HSE06", "net_spin_μB": 0, "structure": "One Li lies 1.73 Å from the sheet's middle plane, in a hollow, with 3 N at 2.20 Å and 3 B at 2.30 Å.", "Bader_charges_e": ["Li +0.92"], "one_electron_levels_in_the_gap_eV": {"HSE06": ["4.29: empty, 68% on Li, 16% on N, 15% on B", "5.16 (×2): empty, 61% on B, 27% on N, 11% on Li"], "r²SCAN+rVV10 with spin–orbit coupling": ["4.02 (×2): empty", "4.44 (×4): empty", "4.96 (×2): empty", "5.06 (×4): empty"]}, "charge_correction_eV": 0.97, "nearest_atoms": ["Li 0.00 0.00 1.80", "N 1.24 0.72 0.13", "N 0.00 -1.43 0.13", "N -1.24 0.72 0.13", "B 1.27 -0.73 0.03", "B -1.27 -0.73 0.03", "B 0.00 1.47 0.03"]}, {"charge": 0, "method": "HSE06", "net_spin_μB": 1, "structure": "One Li lies 4.10 Å from the sheet's middle plane, in a hollow, with 1 N at 4.18 Å and 3 B at 4.28, 4.30 and 4.60 Å. No covalent bond's length joins the Li to the sheet.", "largest_moments_μB": ["Li 0.90"], "Bader_charges_e": ["Li +0.05"], "one_electron_levels_in_the_gap_eV": {"HSE06": ["3.15: up, filled, 91% on Li, 5% on N", "5.40 (×2): up, empty, 74% on Li, 13% on B, 13% on N", "5.48: up, empty, 67% on Li, 17% on N, 16% on B", "5.14: down, empty, 59% on Li, 21% on N, 20% on B"], "r²SCAN+rVV10 with spin–orbit coupling": ["3.55: filled", "4.78: empty", "4.93 (×2): empty"]}, "nearest_atoms": ["Li 0.00 0.00 4.14", "N -0.67 0.42 0.04", "B -0.67 -1.02 0.04", "B 0.58 1.14 0.04", "N 0.58 -1.74 0.05", "N 1.82 0.42 0.05"], "next_states_found": [{"higher_by_eV": {"HSE06": 0.02}, "net_spin_μB": 1, "structure": "One Li lies 2.58 Å from the sheet's middle plane, in line with a site of N along the normal, with 1 N at 2.50 Å."}]}], "lowest_neutral_shapes_of_the_search": [{"method": "r²SCAN+rVV10, roughly, in the small cell", "above_the_lowest_eV": 0.0, "net_spin_μB": 1, "structure": "One Li lies 3.48 Å from the sheet's middle plane, in line with a site of N along the normal, with 1 N at 3.48 Å and 3 B at 3.76 (×2) and 3.78 Å. No covalent bond's length joins the Li to the sheet."}, {"method": "r²SCAN+rVV10, roughly, in the small cell", "above_the_lowest_eV": 0.01, "net_spin_μB": 1, "structure": "One Li lies 2.57 Å from the sheet's middle plane, in line with a site of N along the normal, with 1 N at 2.49 Å."}], "run_times": ["r²SCAN+rVV10 single point in our DFT code (50 atoms): 9 s on 4 vCPUs (AMD EPYC).", "r²SCAN+rVV10 rough relaxations of the search, up to eight in turn, in our DFT code, 15 runs (51 atoms): 96 to 6,207 s each on 4 vCPUs (AMD EPYC, Intel Xeon).", "relaxations with a learned potential, and not DFT (51 atoms): 10 s on one shared H100.", "relaxations with the learned potential PET-MAD, and not DFT (51 atoms): 67 s on 16 vCPUs (Intel Xeon).", "r²SCAN+rVV10 single point in our DFT code, 5 runs (162 to 163 atoms): 28 to 90 s each on 16 vCPUs (AMD EPYC).", "r²SCAN+rVV10 relaxation in our DFT code, 9 runs (163 atoms): 94 to 2,001 s each on 16 vCPUs (AMD EPYC).", "HSE06 single point in our DFT code (162 atoms): 16 s on one H200.", "HSE06 relaxation in our DFT code, 8 runs (163 atoms): 12 to 131 s each on one H200.", "HSE06 search for a lower electronic state in our DFT code, 3 runs (163 atoms): 28 to 54 s each on one H200.", "r²SCAN+rVV10 search for a lower electronic state in our DFT code, 4 runs (163 atoms): 143 to 684 s each on 16 vCPUs (AMD EPYC, Intel Xeon).", "screened hybrid single point in our DFT code (162 atoms): 33 s on one H200.", "screened hybrid single point with a search for a lower electronic state in our DFT code, 3 runs (163 atoms): 34 to 86 s each on one H200.", "rev-vdW-DF2 single point in our DFT code (162 atoms): 27 s on 16 vCPUs (AMD EPYC).", "rev-vdW-DF2 relaxation with a search for a lower electronic state in our DFT code, 3 runs (163 atoms): 165 to 476 s each on 16 vCPUs (AMD EPYC).", "r²SCAN+rVV10 spin–orbit single point in our DFT code (162 atoms): 14 s on one H200.", "r²SCAN+rVV10 spin–orbit single point with a search for a lower electronic state in our DFT code, 3 runs (163 atoms): 11 to 25 s each on one H200.", "HSE06 search for a lower electronic state in our DFT code (163 atoms): 1,081 s on 16 vCPUs (Intel Xeon)."]}